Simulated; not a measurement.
{"material": "A free film of polar orthorhombic (Pca2₁) ZrO2 with (010) faces, 6 layers of cations thick, in a 2×1 cell, at its crystal's own lattice, bare, doped with 1 × (1 Si for Zr) in the cell", "series": ["A free film of ZrO2, 6 layers of cations thick, with 4 in each, at its crystal's own lattice, doped with 1 × (1 Si for Zr) in the cell. What changes is the phase and its face.", "A free film of a compound in the phase polar orthorhombic (Pca2₁) with (010) faces, 6 layers of cations thick, in a 2×1 cell, at its crystal's own lattice, bare, doped with 1 × (1 Si for the host's cation) in the cell. What changes is the compound.", "A free film of polar orthorhombic (Pca2₁) ZrO2 with (010) faces, 6 layers of cations thick, in a 2×1 cell, at its crystal's own lattice, bare, doped with 1 × (a dopant's neutral group) in the cell. What changes is the dopant."], "method": "Plane-wave PAW DFT in VASP 6.6.1, with static nuclei and a 600 eV cutoff, on a neutral periodic film of Zr23SiO48 with 14 Å of vacuum and a dipole correction. It was cut from the crystal's r²SCAN+rVV10 structure (indexed on a cell of 5.273, 5.062 and 5.085 Å at 90.0°, 90.0° and 90.0°), with a face of 10.169 × 5.273 Å at 90.0°. Energies are on a 1×2 k-mesh that is shifted off Γ. Levels are on a 1×2 one with Γ, which can miss a band's edge, and so are HSE06's energies, as differences from r²SCAN+rVV10's. One-shot HSE06 is HSE06's energy and levels on r²SCAN+rVV10's orbitals, without self-consistency. There is no vibrational energy, substrate or electrode. The cell has 24 cation sites, 4 in each layer, so the dopants aren't dilute. At each depth the learned potential PET-MAD, with an electrostatic term of ours, searched their sites and surroundings, from the undoped film's r²SCAN+rVV10 structure. The dopants stay in the named layers of cations, or for an anion beside them, and anything that only balances their charge may lie about a layer further. The middle is only 2 layers under a face's, so it isn't the bulk. It is both central layers, which dopants may share, so the sign of the vacuum's step there can depend on which the search took. r²SCAN+rVV10 relaxed the lowest few, with every atom free and steps from PET-MAD, and the other functionals' values are single points on the lowest that keeps the phase, or failing that the lowest. For the solution energy the undoped film takes up 1 cation of α-cristobalite and gives off 1 cation of monoclinic ZrO2. By our own mark, a doped film keeps its phase if the bonds of the half of its cations that lie furthest from the dopants are, as vectors, within 0.16 Å of the undoped film's on average.", "known_errors": ["r²SCAN+rVV10's segregation energies, against 4 estimated from annealed surfaces (Y in ZrO2 and Al2O3, Ca in MgO and Mg in Al2O3): 143% off on average (our mark is 50%), and 3 are too large in size; 4 of 4 have the right sign. This missed our marks. Their trends across dopants, and the solution energies, are unchecked.", "The crystals' ionisation energies in HSE06, one-shot or self-consistent, against 9 from photoemission on oxides and GaN: 7% off on average (our mark is 10%), and 3 are too large in size; the changes between them are 71% off (mark 50%), and 24 of 27 go the right way. This missed our marks.", "A search with twice the effort, from another seed, found a lower form, by over 0.05 eV a cell, in 3 of 35 of the dopants' depths that keep their phase. The largest gain was 1.05 eV a cell, or 70% of their mean solution energy.", "In PBEsol, Quantum ESPRESSO's energies for each area differ from VASP's by 1.1% on average, in 82 of our bare films.", "On average over the 319 of our bare ZrO2 films that had both, one-shot HSE06 differs from self-consistent HSE06 by 0.2% in the energy for each area, +0.05 eV (+0.6%) in the ionisation energy and +0.12 eV (+2.4%) in the gap.", "A dopant's own empty level may be further off. One-shot gaps are wider than self-consistent ones by 10% in TiO2, 32% in CeO2, and within 5% of them in our other compounds that had both.", "A doped film often has several nearly tied forms, and which is lowest can change the vacuum's step by 1 eV, or as much as its whole size."], "doubts": ["Some of these results are doubtful; see the notes after them."], "thickness_at_the_crystal's_density_nm": 1.52, "segregation_energy_eV_per_Si": {"about": "The film's energy with the dopants there, over that with them in its middle.", "in the top layer": {"r²SCAN+rVV10": -0.907, "r²SCAN": -0.972, "PBEsol": -0.819, "LDA": -0.815, "one-shot HSE06": -1.208, "methods_agree_on_the_sign": "yes"}, "in the second layer": {"r²SCAN+rVV10": -0.894, "r²SCAN": -0.913, "PBEsol": -0.87, "LDA": -0.927, "one-shot HSE06": -1.029, "methods_agree_on_the_sign": "yes"}}, "about_the_edges": "Against the vacuum beside each face. The film's own edges are its last filled and first empty levels, wherever in the film they lie.", "the_undoped_film's_own_edges_eV": {"r²SCAN+rVV10": {"top": {"ionisation_energy": 7.99, "electron_affinity": 3.94}, "bottom": {"ionisation_energy": 7.99, "electron_affinity": 3.94}, "gap": 4.05}, "one-shot HSE06": {"top": {"ionisation_energy": 8.76, "electron_affinity": 3.5}, "bottom": {"ionisation_energy": 8.76, "electron_affinity": 3.5}, "gap": 5.26}}, "about_the_sites": "Coordinations are Hoppe's effective ones, with their weighted bond lengths, and charges are Bader's.", "with_the_dopants": {"in the top layer": {"search": "PET-MAD relaxed 178 starts, of which 0 left the phase, and r²SCAN+rVV10 relaxed 1. Of PET-MAD's starts, 4 came from the forms that like dopants or hosts take.", "r²SCAN+rVV10_change_in_the_bonds_far_from_them_A": 0.01, "that_change_in_each_layer_from_the_top_A": [0.45, 0.22, 0.07, 0.02, 0.01, 0.01], "solution_energy_eV_per_Si": {"r²SCAN+rVV10": -0.218, "r²SCAN": -0.172, "PBEsol": -0.173, "LDA": -0.225, "one-shot HSE06": -0.165, "methods_agree_on_the_sign": "yes"}, "change_from_the_undoped_film_in_the_top's_vacuum_over_the_bottom's_eV": {"r²SCAN+rVV10": -0.12, "r²SCAN": -0.12, "PBEsol": -0.1, "LDA": -0.11}, "the_film's_own_edges_eV": {"r²SCAN+rVV10": {"top": {"ionisation_energy": 7.87, "electron_affinity": 3.81}, "bottom": {"ionisation_energy": 7.99, "electron_affinity": 3.93}, "gap": 4.06}, "one-shot HSE06": {"top": {"ionisation_energy": 8.64, "electron_affinity": 3.36}, "bottom": {"ionisation_energy": 8.76, "electron_affinity": 3.48}, "gap": 5.27}}, "r²SCAN+rVV10_sites": [{"what": "Si", "depth_under_the_top_layer_A": -0.13, "coordination": 4.0, "bond_A": 1.639, "bader_charge_e": 3.21}]}, "in the second layer": {"search": "PET-MAD relaxed 177 starts, of which 2 left the phase, and r²SCAN+rVV10 relaxed 4. Of PET-MAD's starts, 3 came from the forms that like dopants or hosts take. The others ended +0.82, +0.83 and +0.91 eV from this one.", "r²SCAN+rVV10_change_in_the_bonds_far_from_them_A": 0.06, "that_change_in_each_layer_from_the_top_A": [0.23, 0.39, 0.19, 0.1, 0.04, 0.02], "solution_energy_eV_per_Si": {"r²SCAN+rVV10": -0.205, "r²SCAN": -0.113, "PBEsol": -0.224, "LDA": -0.337, "one-shot HSE06": 0.013, "methods_agree_on_the_sign": "too close to tell"}, "change_from_the_undoped_film_in_the_top's_vacuum_over_the_bottom's_eV": {"r²SCAN+rVV10": 0.07, "r²SCAN": 0.07, "PBEsol": 0.06, "LDA": 0.06}, "the_film's_own_edges_eV": {"r²SCAN+rVV10": {"top": {"ionisation_energy": 8.09, "electron_affinity": 4.33}, "bottom": {"ionisation_energy": 8.02, "electron_affinity": 4.26}, "gap": 3.76}, "one-shot HSE06": {"top": {"ionisation_energy": 8.85, "electron_affinity": 3.87}, "bottom": {"ionisation_energy": 8.79, "electron_affinity": 3.8}, "gap": 4.98}}, "r²SCAN+rVV10_sites": [{"what": "Si", "depth_under_the_top_layer_A": 2.81, "coordination": 4.8, "bond_A": 1.712, "bader_charge_e": 3.22}]}, "in the middle": {"search": "PET-MAD relaxed 178 starts, of which 0 left the phase, and r²SCAN+rVV10 relaxed 2. Of PET-MAD's starts, 4 came from the forms that like dopants or hosts take. The others ended +0.09 eV from this one.", "r²SCAN+rVV10_change_in_the_bonds_far_from_them_A": 0.16, "that_change_in_each_layer_from_the_top_A": [0.19, 0.35, 0.47, 0.43, 0.13, 0.05], "solution_energy_eV_per_Si": {"r²SCAN+rVV10": 0.689, "r²SCAN": 0.8, "PBEsol": 0.646, "LDA": 0.59, "one-shot HSE06": 1.042, "methods_agree_on_the_sign": "yes"}, "change_from_the_undoped_film_in_the_top's_vacuum_over_the_bottom's_eV": {"r²SCAN+rVV10": 0.09, "r²SCAN": 0.09, "PBEsol": 0.09, "LDA": 0.09}, "the_film's_own_edges_eV": {"r²SCAN+rVV10": {"top": {"ionisation_energy": 8.04, "electron_affinity": 4.32}, "bottom": {"ionisation_energy": 7.95, "electron_affinity": 4.23}, "gap": 3.72}, "one-shot HSE06": {"top": {"ionisation_energy": 8.81, "electron_affinity": 3.86}, "bottom": {"ionisation_energy": 8.72, "electron_affinity": 3.77}, "gap": 4.95}}, "r²SCAN+rVV10_sites": [{"what": "Si", "depth_under_the_top_layer_A": 7.83, "coordination": 4.9, "bond_A": 1.737, "bader_charge_e": 3.21}]}}, "r²SCAN+rVV10_structure_with_the_dopants_in_the_top_layer": {"cell_A": [[10.169, 0.0, 0.0], [0.0, 5.273, 0.0], [0.0, 0.0, 29.1]], "fractional_positions": {"O": "0.4661 0.3695 0.7589; 0.0140 0.8676 0.7579; 0.7170 0.7342 0.7525; 0.1812 0.4679 0.7514; 0.2180 0.8940 0.7005; 0.7366 0.2156 0.6907; 0.9998 0.6358 0.6843; 0.4789 0.2004 0.6760; 0.4978 0.7023 0.6732; 0.9792 0.1335 0.6718; 0.2435 0.3759 0.6659; 0.7529 0.7073 0.6634; 0.7930 0.1006 0.6012; 0.0461 0.3427 0.5977; 0.3099 0.1239 0.5963; 0.5635 0.2981 0.5951; 0.5346 0.7858 0.5831; 0.0514 0.8456 0.5795; 0.2884 0.6334 0.5776; 0.8092 0.5994 0.5747; 0.2539 0.2520 0.5067; 0.7550 0.2383 0.5064; 0.5050 0.2006 0.5063; 0.0037 0.2048 0.5063; 0.5056 0.7037 0.4957; 0.0042 0.7042 0.4949; 0.7541 0.7461 0.4941; 0.2557 0.7424 0.4938; 0.3120 0.1024 0.4273; 0.5635 0.3507 0.4254; 0.7954 0.1165 0.4238; 0.0384 0.2925 0.4189; 0.0680 0.8054 0.4065; 0.8094 0.6081 0.4016; 0.5497 0.8351 0.4015; 0.3055 0.5972 0.3991; 0.4992 0.2329 0.3388; 0.2517 0.2113 0.3383; 0.7560 0.8536 0.3294; 0.9993 0.2072 0.3272; 0.9935 0.7025 0.3271; 0.5030 0.7288 0.3150; 0.2475 0.7318 0.3144; 0.7335 0.3586 0.3055; 0.2167 0.2717 0.2527; 0.4946 0.2563 0.2479; 0.9969 0.8239 0.2424; 0.7153 0.8301 0.2411", "Si": "0.1097 0.6981 0.7255", "Zr": "0.3139 0.2313 0.7245; 0.6076 0.4913 0.7182; 0.8581 0.9045 0.7155; 0.6141 0.9867 0.6384; 0.8755 0.4151 0.6370; 0.1367 0.0455 0.6330; 0.4049 0.4684 0.6252; 0.8771 0.9427 0.5446; 0.1243 0.5100 0.5415; 0.6355 0.5000 0.5400; 0.3781 0.9433 0.5400; 0.1328 0.0061 0.4625; 0.8750 0.4438 0.4602; 0.6255 0.0064 0.4584; 0.3840 0.4441 0.4575; 0.9086 0.9667 0.3743; 0.3738 0.9324 0.3667; 0.1209 0.4874 0.3646; 0.6345 0.5323 0.3642; 0.3681 0.4161 0.2895; 0.6171 0.0492 0.2842; 0.1190 0.9990 0.2836; 0.8486 0.6483 0.2755"}}, "notes_on_the_results": {"doubts": ["PET-MAD hasn't shown that the film with the dopants in the middle returns to its phase with the host's own atoms put back, so its values may include a lasting rearrangement of the host."]}, "run_times": ["a crystal's r²SCAN+rVV10 relaxation in VASP, with steps from PET-MAD, 10 runs (12 to 24 atoms): 274 to 1,537 s each on 16 vCPUs (AMD EPYC, Intel Xeon).", "a search of the faces with the learned potential PET-MAD, 4 runs (36 to 72 atoms): 146 to 364 s each on 16 vCPUs (AMD EPYC, Intel Xeon).", "a film's r²SCAN+rVV10 relaxation in VASP, with steps from PET-MAD, 12 runs (36 to 72 atoms): 512 to 1,590 s each on 16 vCPUs (AMD EPYC, Intel Xeon).", "a crystal's r²SCAN+rVV10 relaxation in VASP, with steps from PET-MAD, 3 runs (12 atoms): 330 to 447 s each on 8 vCPUs (AMD EPYC, Intel Xeon).", "a search of the dopants' sites with the learned potential PET-MAD, 6 runs (72 atoms): 126 to 255 s each on 32 vCPUs (AMD EPYC, Intel Xeon).", "a search of the dopants' sites with the learned potential PET-MAD, 7 runs (72 atoms): 19 to 77 s each on 8 vCPUs (AMD EPYC).", "a film's single points in VASP, in r²SCAN+rVV10, r²SCAN, PBEsol and the LDA, with Bader's charges by critic2, 4 runs (72 atoms): 1,605 to 2,041 s each on 16 vCPUs (AMD EPYC, Intel Xeon).", "a film's one-shot HSE06 single point in VASP, after one in r²SCAN+rVV10, 4 runs (72 atoms): 805 to 1,286 s each on 16 vCPUs (AMD EPYC).", "a crystal's single points in VASP, in r²SCAN+rVV10, r²SCAN, PBEsol and the LDA, with Bader's charges by critic2, 2 runs (12 to 24 atoms): 203 to 332 s each on 8 vCPUs (AMD EPYC).", "a crystal's one-shot HSE06 single point in VASP, after one in r²SCAN+rVV10 (24 atoms): 114 s on 16 vCPUs (Intel Xeon).", "a crystal's one-shot HSE06 single point in VASP, after one in r²SCAN+rVV10, 2 runs (12 atoms): 104 to 197 s each on 8 vCPUs (AMD EPYC).", "a crystal's single points in VASP, in r²SCAN+rVV10, r²SCAN, PBEsol and the LDA, with Bader's charges by critic2 (12 atoms): 179 s on 16 vCPUs (AMD EPYC)."]}